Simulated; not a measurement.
{"formula": "Mg6ZnGa", "space_group": "Amm2", "property": "electric field gradients and quadrupole couplings", "method": {"name": "r²SCAN", "program": "dft", "known_error": "In our tests on 74 crystals, 83 quadrupole couplings of various elements lay typically 10% from the measured ones, and within 25% four times in five, though small ones can be far off."}, "notes": ["The gradients are for atoms at rest. Vzz is the tensor's principal value of largest size. A coupling is the size of eQVzz/h, for the isotope's tabulated quadrupole moment Q (Stone, IAEA, INDC(NDS)-0833, 2021). A site's number counts its element's sites in the structure's order."], "caution": "Some of these results are doubtful; see the notes after them.", "structure": {"cell": {"a": 4.899, "b": 6.262, "c": 10.515}, "sites": [["Mg", "2a", 0, 0, 0.0005], ["Mg", "2a", 0, 0, 0.5], ["Mg", "4d", 0, 0.2483, 0.2436], ["Mg", "4e", 0.5, 0.2501, 0.4166], ["Zn", "2b", 0.5, 0, 0.1649], ["Ga", "2b", 0.5, 0, 0.6657]], "relaxed_in": "r²SCAN", "starting_structure": "a calculated one from the Alexandria database"}, "values": {"sites": {"Mg1": {"Vzz_1e21_V_per_m2": -0.18, "asymmetry": 0.74, "isotope": "25Mg", "quadrupole_coupling_size_MHz": 0.859, "highest_NQR_line_MHz": 0.237}, "Mg2": {"Vzz_1e21_V_per_m2": -0.31, "asymmetry": 0.77, "isotope": "25Mg", "quadrupole_coupling_size_MHz": 1.49, "highest_NQR_line_MHz": 0.409}, "Mg3": {"Vzz_1e21_V_per_m2": -0.29, "asymmetry": 0.59, "isotope": "25Mg", "quadrupole_coupling_size_MHz": 1.41, "highest_NQR_line_MHz": 0.399}, "Mg4": {"Vzz_1e21_V_per_m2": 0.32, "asymmetry": 0.19, "isotope": "25Mg", "quadrupole_coupling_size_MHz": 1.53, "highest_NQR_line_MHz": 0.455}, "Zn": {"Vzz_1e21_V_per_m2": 1.79, "asymmetry": 0.31, "isotope": "67Zn", "quadrupole_coupling_size_MHz": 5.29, "highest_NQR_line_MHz": 1.56}, "Ga": {"Vzz_1e21_V_per_m2": 3.31, "asymmetry": 0.07, "Vzz_axis": "along b (towards a neighbouring Zn)", "isotope": "69Ga", "quadrupole_coupling_size_MHz": 13.7, "highest_NQR_line_MHz": 6.85}}}, "ground_state": {"method": "r²SCAN", "program": "dft", "energy_above_hull_meV_per_atom": 73, "magnetic_order": "none"}, "notes_on_the_results": {"notes": ["By Löwdin's projections, Ga's p orbital along the axis of Vzz holds 1.12 electrons, and the two across it 1.23 each on average. These counts move charge from anions to cations, so they compare only between sites with like neighbours, and to about 0.03 electron. In our tests an imbalance of under 0.2 electron followed the gradient poorly.", "At Mg1, Mg2, Mg3, Mg4 and Zn, a coarser mesh of k-points may change the gradient by up to a quarter, or by 0.04 × 10²¹ V/m² where it is small."]}, "run_times": {"this_property": ["r²SCAN single point with electric field gradients, 2 runs (8 atoms): 8 s (1,080 k-points) and 16 s (2,496 k-points) on 16 vCPUs (AMD EPYC).", "r²SCAN single point (8 atoms, 576 k-points): 44 s on 4 vCPUs (Intel Xeon).", "Together these used 9.3 vCPU-minutes."]}}